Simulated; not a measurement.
{"material": "LaRh₃ on AlP(001)", "family": "metallic compounds on III–V and II–VI semiconductors", "design": {"semiconductor": "AlP", "face": "(001)", "contact": "LaRh3"}, "name": "LaRh₃ on AlP(001)", "semiconductor": "AlP", "semiconductor_face": "(001)", "contact": "LaRh3", "contact_structure": "relaxed from COD 1539391", "contact_space_group": "R-3m", "spin": "none, so any magnetic order is left out", "terminating_element": null, "segregated_element": null, "method": "Periodic cells of alternating semiconductor and contact, each with two interfaces and its own orientation of the contact, which takes the strain. The learned potential PET-MAD chose each cell's endings and arrangement. Our DFT code then relaxed all but the semiconductor's middle in r²SCAN (PAW, 480 eV). A barrier joins r²SCAN's Fermi level to the bulk's HSE06 band edges through the electrostatic potential in that middle, with spin–orbit coupling in the valence edge. It and the interface energy are means of the cell's two interfaces. The interface energy is against the bulk semiconductor and the strained contact, whose strain energy is the learned potential's, at the chemical potentials given, which are in the middle of any range that is left free, and against the pure element for any added atoms. That with no reservoir has each cell at the potentials that favour it least, of those that the two crystals allow. A relaxation has settled once its forces are under 0.12 eV/Å and the next step promises under 0.03 eV, or once they are under 0.35 eV/Å and two steps have gained under 0.03 eV.", "check_against_measurements": {"summary": "This method failed its comparison with measurements on such contacts. Against 47 published barriers of cleanly laid contacts on III–V crystals, nearly all pure metals and two on an antimony-covered face, it was 0.30 eV off (root mean square), and 0.19 eV too low on average. The difference between two contacts on one crystal was 0.22 eV off, which is worse than the 0.17 eV of predicting none, though the difference between two semiconductors under one metal did beat that. These compounds, the ordered alloys and interface energies are unchecked. So these values are this method's, and aren't known to be a real contact's.", "properties": {}}, "notes": ["every interface is clean and at 0 K; the search lets the outer 3 to 4 Å of each crystal mix, which for a reactive metal can take up most or all of the contact, as that may be only 11 Å thick", "the search is short and can miss the lowest arrangement, and the barriers have no image lowering or band bending", "the k-mesh is shifted to leave out the zone's centre, so states at a band's very edge aren't sampled; a negative barrier means that the Fermi level lies in the band, and its size is rough", "VASP supplied the band edges' small steps from the k-mesh to the true extrema, and the spin–orbit shift"], "caution": "Some of these results are doubtful; see the notes after them.", "electron_barrier_eV": 0.77, "hole_barrier_eV": 1.48, "hse06_band_gap_eV": 2.26, "interface_energy_J_per_m2": -0.51, "interface_energy_with_no_reservoir_J_per_m2": 0.05, "values_are": "means over the cells", "cells_without_a_result": 0, "barrier_standard_error_eV": 0.14, "barrier_standard_error_is": "from the 0.14 eV by which such a contact's cells usually scatter", "chemical_potentials_against_the_elements_eV": {"Al": -0.75, "P": -0.75, "La": -1.1, "Rh": -0.37}, "cells": [{"contact_face": "(0001)", "contact_strains_percent": [2.9, -1.0], "area_angstrom2": 74.9, "formula": "Al45La17P50Rh47", "electron_barrier_eV": 0.77, "hole_barrier_eV": 1.48, "interface_energy_J_per_m2": -0.51, "k_mesh": [6, 2, 1], "largest_force_eV_per_angstrom": 0.105, "relaxation_settled": true, "thickest_mixed_layer_angstrom": 5.2, "contact_atoms": 64, "contact_atoms_over_3.6_angstrom_from_the_semiconductors": 25, "structure_from_the_learned_potential": {"lattice_angstrom": [[3.869, 3.869, 0.0], [-11.608, 7.738, 0.0], [2.061, -0.912, 40.46]], "species": ["La", "La", "La", "P", "La", "Rh", "Rh", "Rh", "La", "La", "Rh", "P", "P", "Rh", "P", "Rh", "Rh", "Rh", "Rh", "P", "Rh", "Al", "Al", "Rh", "Al", "Al", "La", "Al", "Rh", "P", "P", "P", "P", "P", "Al", "Al", "Al", "Al", "Al", "P", "P", "P", "P", "P", "Al", "Al", "Al", "Al", "Al", "P", "P", "P", "P", "P", "Al", "Al", "Al", "Al", "Al", "P", "P", "P", "P", "P", "Al", "Al", "Al", "Al", "Al", "P", "P", "P", "P", "P", "Al", "Al", "Al", "Al", "Al", "P", "P", "P", "P", "P", "Al", "Al", "Al", "Al", "Al", "P", "P", "P", "P", "P", "Al", "Al", "Al", "Al", "Al", "P", "P", "P", "P", "P", "Al", "Al", "Al", "Rh", "La", "Al", "Rh", "P", "Rh", "P", "Rh", "Rh", "Rh", "Rh", "P", "Al", "Rh", "P", "P", "La", "La", "La", "Rh", "Rh", "Rh", "La", "La", "Rh", "Rh", "Rh", "Rh", "Rh", "Rh", "Rh", "Rh", "Rh", "La", "Rh", "Rh", "Rh", "La", "La", "La", "Rh", "Rh", "Rh", "Rh", "Rh", "Rh", "Rh", "Rh", "Rh", "Rh", "Rh", "Rh"], "cartesian_positions_angstrom": [[-3.019, 4.009, -20.425], [-10.453, 7.343, -18.075], [-0.266, 4.898, -16.59], [-2.525, 7.143, -16.466], [-5.248, 5.96, -16.628], [2.026, 2.736, -16.221], [-4.324, 8.736, -16.194], [-3.062, 3.686, -15.939], [-0.854, 1.674, -15.92], [-7.725, 8.255, -15.493], [-1.548, 7.177, -14.365], [-5.487, 9.836, -14.523], [-3.191, 2.521, -13.892], [-11.148, 7.544, -14.255], [-9.982, 9.569, -14.136], [1.4, 4.107, -13.758], [-1.363, 3.941, -13.607], [-7.21, 5.789, -13.599], [-5.071, 7.598, -13.743], [-4.912, 5.345, -13.519], [-8.575, 9.822, -12.357], [-0.855, 1.666, -12.68], [-1.776, 5.867, -12.215], [-3.837, 3.907, -12.07], [0.229, 4.016, -11.634], [-3.82, 7.965, -11.693], [-9.964, 7.381, -11.744], [-6.976, 7.878, -12.236], [-5.677, 5.993, -11.348], [-3.528, 5.754, -10.538], [0.053, 6.016, -10.355], [0.008, 1.958, -10.376], [-7.752, 9.424, -10.179], [-7.815, 5.946, -10.243], [-1.907, 1.969, -8.967], [-1.821, 5.829, -8.887], [1.919, 1.907, -8.875], [-5.847, 5.821, -8.888], [-5.819, 9.606, -8.795], [1.923, 3.899, -7.583], [-9.716, 7.722, -7.492], [-1.909, 3.872, -7.556], [-1.914, 7.759, -7.532], [-5.762, 7.691, -7.462], [-11.652, 7.74, -6.146], [-3.824, 7.742, -6.131], [-7.739, 7.732, -6.141], [0.007, 3.867, -6.162], [-3.844, 3.872, -6.163], [0.0, 1.935, -4.788], [-7.738, 5.804, -4.788], [-7.738, 9.673, -4.788], [0.0, 5.804, -4.788], [-3.869, 5.804, -4.788], [-5.804, 9.673, -3.42], [-1.935, 5.804, -3.42], [-5.804, 5.804, -3.42], [-9.673, 9.673, -3.42], [-1.935, 1.935, -3.42], [-9.673, 7.738, -2.052], [-5.804, 3.869, -2.052], [-5.804, 7.738, -2.052], [1.935, 3.869, -2.052], [-1.935, 3.869, -2.052], [-3.869, 7.738, -0.684], [0.0, 3.869, -0.684], [-3.869, 3.869, -0.684], [-7.738, 7.738, -0.684], [0.0, 0.0, -0.684], [-7.738, 5.804, 0.684], [0.0, 5.804, 0.684], [-3.869, 5.804, 0.684], [-7.738, 9.673, 0.684], [0.0, 1.935, 0.684], [-1.935, 5.804, 2.052], [-9.673, 9.673, 2.052], [-1.935, 1.935, 2.052], [-5.804, 5.804, 2.052], [-5.804, 9.673, 2.052], [-5.804, 3.869, 3.42], [1.935, 3.869, 3.42], [-1.935, 3.869, 3.42], [-5.804, 7.738, 3.42], [-9.673, 7.738, 3.42], [0.0, 3.869, 4.788], [-7.738, 7.738, 4.788], [0.0, 0.0, 4.788], [-3.869, 3.869, 4.788], [-3.869, 7.738, 4.788], [-0.084, 5.816, 6.215], [-7.728, 9.653, 6.134], [-0.002, 1.919, 6.117], [-3.861, 5.829, 6.203], [-7.697, 5.817, 6.163], [-1.93, 1.851, 7.438], [-9.674, 9.59, 7.48], [-5.779, 9.663, 7.487], [-2.012, 5.754, 7.706], [-5.783, 5.999, 7.557], [1.884, 3.777, 8.74], [-1.959, 3.679, 8.966], [-9.654, 7.683, 8.899], [-5.633, 8.003, 9.146], [-2.005, 7.224, 9.72], [-0.129, -0.17, 10.108], [-7.671, 7.565, 10.21], [-3.681, 4.774, 10.09], [-5.866, 5.748, 9.907], [0.127, 5.164, 10.519], [-3.979, 8.546, 10.982], [-9.624, 8.124, 11.693], [-7.965, 9.732, 11.812], [-3.008, 6.368, 11.804], [-0.027, 1.836, 11.349], [-5.878, 9.07, 12.612], [-7.324, 6.684, 12.511], [3.275, 3.959, 12.968], [-5.072, 4.532, 12.229], [-5.046, 6.732, 12.946], [1.276, 2.284, 13.36], [0.605, 4.724, 13.205], [-1.138, 6.384, 13.239], [-9.376, 7.202, 13.73], [-1.97, 3.305, 13.026], [-6.938, 4.562, 14.698], [-7.521, 9.201, 15.035], [-5.554, 7.125, 15.131], [1.181, 0.68, 15.356], [-0.662, 5.864, 15.365], [1.933, 4.156, 15.964], [-3.396, 4.933, 15.726], [-1.35, 6.94, 17.587], [-0.636, 3.048, 15.227], [-6.504, 8.285, 17.486], [-2.633, 2.624, 17.535], [-9.134, 9.212, 17.616], [-3.944, 7.408, 17.407], [-0.673, 4.467, 17.607], [-7.35, 10.998, 17.75], [-5.83, 5.523, 17.245], [-8.635, 6.521, 17.806], [-0.025, 1.919, 17.517], [-7.585, 9.307, 19.785], [-6.37, 3.928, 19.701], [2.191, 3.782, 19.914], [-6.103, 6.626, 19.833], [-3.331, 5.052, 19.403], [-0.143, 5.99, 19.808], [1.135, 0.972, 19.811], [-4.859, 8.93, 19.969], [-0.669, 4.527, 22.435], [-7.175, 10.991, 21.823], [-5.565, 5.697, 22.34], [-2.631, 2.584, 22.312], [-9.028, 9.198, 21.965], [-3.784, 7.571, 21.991], [0.014, 1.901, 22.204], [-6.436, 8.379, 22.156], [-1.306, 7.024, 21.843]]}, "structure_relaxed_in_r2scan": {"lattice_angstrom": [[3.869, 3.869, 0.0], [-11.608, 7.738, 0.0], [2.091, -0.931, 40.474]], "species": ["La", "La", "La", "P", "La", "Rh", "Rh", "Rh", "La", "La", "Rh", "P", "P", "Rh", "P", "Rh", "Rh", "Rh", "Rh", "P", "Rh", "Al", "Al", "Rh", "Al", "Al", "La", "Al", "Rh", "P", "P", "P", "P", "P", "Al", "Al", "Al", "Al", "Al", "P", "P", "P", "P", "P", "Al", "Al", "Al", "Al", "Al", "P", "P", "P", "P", "P", "Al", "Al", "Al", "Al", "Al", "P", "P", "P", "P", "P", "Al", "Al", "Al", "Al", "Al", "P", "P", "P", "P", "P", "Al", "Al", "Al", "Al", "Al", "P", "P", "P", "P", "P", "Al", "Al", "Al", "Al", "Al", "P", "P", "P", "P", "P", "Al", "Al", "Al", "Al", "Al", "P", "P", "P", "P", "P", "Al", "Al", "Al", "Rh", "La", "Al", "Rh", "P", "Rh", "P", "Rh", "Rh", "Rh", "Rh", "P", "Al", "Rh", "P", "P", "La", "La", "La", "Rh", "Rh", "Rh", "La", "La", "Rh", "Rh", "Rh", "Rh", "Rh", "Rh", "Rh", "Rh", "Rh", "La", "Rh", "Rh", "Rh", "La", "La", "La", "Rh", "Rh", "Rh", "Rh", "Rh", "Rh", "Rh", "Rh", "Rh", "Rh", "Rh", "Rh"], "cartesian_positions_angstrom": [[-3.211, 3.976, -20.608], [-10.46, 7.283, -17.178], [-0.343, 4.903, -16.6], [-2.553, 7.176, -16.563], [-5.345, 6.054, -16.665], [2.009, 2.726, -16.254], [-4.306, 8.844, -16.259], [-3.234, 3.717, -15.939], [-0.956, 1.795, -15.879], [-7.693, 8.268, -15.502], [-1.733, 7.181, -14.378], [-5.466, 9.839, -14.496], [-3.31, 2.502, -13.917], [-11.137, 7.598, -14.159], [-9.967, 9.603, -14.156], [1.353, 4.098, -13.756], [-1.45, 3.894, -13.592], [-7.116, 5.91, -13.763], [-4.85, 7.576, -13.821], [-4.873, 5.327, -13.561], [-8.436, 9.782, -12.428], [-0.914, 1.642, -12.641], [-1.856, 5.82, -12.228], [-3.971, 3.884, -12.088], [0.17, 3.998, -11.634], [-3.628, 7.957, -11.746], [-9.804, 7.485, -11.678], [-6.761, 8.034, -12.385], [-5.731, 6.035, -11.41], [-3.602, 5.745, -10.525], [0.018, 5.984, -10.349], [0.0, 1.968, -10.364], [-7.788, 9.617, -10.199], [-7.795, 5.89, -10.203], [-1.932, 1.97, -8.973], [-1.855, 5.799, -8.904], [1.908, 1.953, -8.868], [-5.815, 5.813, -8.913], [-5.838, 9.58, -8.826], [1.909, 3.911, -7.553], [-9.71, 7.72, -7.527], [-1.918, 3.867, -7.541], [-1.907, 7.746, -7.557], [-5.781, 7.682, -7.476], [-11.635, 7.738, -6.159], [-3.831, 7.741, -6.152], [-7.761, 7.731, -6.158], [-0.002, 3.873, -6.157], [-3.852, 3.87, -6.168], [0.0, 1.935, -4.788], [-7.738, 5.804, -4.788], [-7.738, 9.673, -4.788], [0.0, 5.804, -4.788], [-3.869, 5.804, -4.788], [-5.804, 9.673, -3.42], [-1.935, 5.804, -3.42], [-5.804, 5.804, -3.42], [-9.673, 9.673, -3.42], [-1.935, 1.935, -3.42], [-9.673, 7.738, -2.052], [-5.804, 3.869, -2.052], [-5.804, 7.738, -2.052], [1.935, 3.869, -2.052], [-1.935, 3.869, -2.052], [-3.869, 7.738, -0.684], [0.0, 3.869, -0.684], [-3.869, 3.869, -0.684], [-7.738, 7.738, -0.684], [0.0, 0.0, -0.684], [-7.738, 5.804, 0.684], [0.0, 5.804, 0.684], [-3.869, 5.804, 0.684], [-7.738, 9.673, 0.684], [0.0, 1.935, 0.684], [-1.935, 5.804, 2.052], [-9.673, 9.673, 2.052], [-1.935, 1.935, 2.052], [-5.804, 5.804, 2.052], [-5.804, 9.673, 2.052], [-5.804, 3.869, 3.42], [1.935, 3.869, 3.42], [-1.935, 3.869, 3.42], [-5.804, 7.738, 3.42], [-9.673, 7.738, 3.42], [0.0, 3.869, 4.788], [-7.738, 7.738, 4.788], [0.0, 0.0, 4.788], [-3.869, 3.869, 4.788], [-3.869, 7.738, 4.788], [-0.064, 5.812, 6.198], [-7.706, 9.658, 6.144], [0.015, 1.931, 6.121], [-3.86, 5.821, 6.181], [-7.707, 5.815, 6.165], [-1.92, 1.866, 7.455], [-9.656, 9.604, 7.48], [-5.779, 9.673, 7.525], [-1.992, 5.766, 7.663], [-5.779, 5.974, 7.546], [1.905, 3.778, 8.753], [-1.959, 3.73, 8.927], [-9.63, 7.725, 8.915], [-5.616, 7.975, 9.12], [-1.993, 7.192, 9.706], [-0.116, -0.096, 10.124], [-7.615, 7.575, 10.242], [-3.703, 4.748, 10.061], [-5.917, 5.717, 9.88], [0.143, 5.167, 10.514], [-3.996, 8.484, 10.928], [-9.607, 8.178, 11.61], [-7.853, 9.713, 11.788], [-3.017, 6.336, 11.817], [-0.146, 1.91, 11.39], [-5.798, 8.916, 12.7], [-7.34, 6.63, 12.547], [3.29, 3.921, 12.88], [-5.086, 4.461, 12.137], [-5.038, 6.603, 13.046], [1.246, 2.274, 13.313], [0.716, 4.733, 13.279], [-1.07, 6.268, 13.164], [-9.376, 7.194, 13.61], [-2.049, 3.38, 13.242], [-6.601, 4.294, 14.664], [-7.582, 9.272, 14.944], [-5.47, 7.128, 15.263], [1.183, 0.684, 15.291], [-0.61, 5.949, 15.339], [2.041, 4.049, 16.042], [-3.313, 4.984, 16.189], [-1.306, 6.984, 17.74], [-0.491, 3.011, 15.288], [-6.431, 8.278, 17.623], [-2.587, 2.52, 17.45], [-8.994, 8.95, 17.679], [-3.887, 7.556, 17.557], [-0.601, 4.461, 17.584], [-7.049, 10.886, 17.745], [-5.829, 5.687, 17.679], [-8.393, 6.303, 16.421], [0.096, 1.829, 17.53], [-7.457, 9.28, 19.783], [-6.463, 4.235, 19.771], [2.176, 3.653, 19.904], [-8.454, 6.442, 19.858], [-3.547, 5.242, 19.957], [-0.116, 5.895, 19.842], [1.059, 0.945, 19.853], [-5.384, 7.33, 19.856], [-0.704, 4.51, 22.389], [-7.094, 10.932, 21.886], [-5.862, 5.746, 21.959], [-2.67, 2.559, 22.28], [-9.018, 9.045, 21.973], [-3.922, 7.655, 22.052], [-0.034, 1.893, 22.184], [-6.468, 8.352, 22.02], [-1.369, 7.062, 21.821]]}}], "notes_on_the_results": {"notes": ["in cell 1 the two interfaces together are rich in the semiconductor's anions, as the search could choose among a face's endings and add atoms; a real contact with fewer to draw on could have another barrier", "in its cell the two crystals have mixed, so the interface isn't abrupt: the barrier there is that of the mixed layer found, and not of the contact's own crystal and face, and the interface energy includes the heat of that reaction, as far as this thin cell and short search let it go", "the search could add or remove atoms at the chemical potentials given, as if from a reservoir, and the interface energy includes what that gained; had the two crystals been their only source, with pure elements left over, the same cells would give 0.05 J/m², or less if those elements reacted in turn"]}, "run_times": ["structure search with the learned potential PET-MAD (159 atoms): 545 s on 16 vCPUs (Intel Xeon).", "r²SCAN relaxation in our DFT code (159 atoms): 633 s on 16 vCPUs (AMD EPYC).", "r²SCAN single point in our DFT code (159 atoms): 838 s on 16 vCPUs (AMD EPYC)."]}